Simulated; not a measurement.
{"formula": "K3AsSe3", "space_group": "P2_13", "property": "band gap", "method": {"name": "HSE06, without phonons or spin–orbit coupling, but for the values that name the coupling", "program": "dft", "known_error": "In our tests on 150 semiconductors to which it gave 1 to 4 eV, HSE06 missed the measured gap by 0.3 eV on average, and was up to about 1 eV too narrow in ionic ones."}, "notes": ["HSE06's band edges were sought on its k-mesh, at points where the ground state's bands lie at or near their edges, and where its own levels pointed to a narrower gap. So a place that symmetry doesn't fix is usually taken from those bands, and is only rough.", "In our tests on 16 gaps under 4 eV, HSE06 with the coupling was 0.2 eV narrower than measured on average, and it can be 1 eV narrower in an ionic crystal.", "Coordinates of k are in the reciprocal axes of the conventional cell."], "structure": {"cell": {"a": 9.635}, "sites": [["K", "4a", 0.0755, 0.0755, 0.0755], ["K", "4a", 0.3139, 0.3139, 0.3139], ["K", "4a", 0.8188, 0.8188, 0.8188], ["As", "4a", 0.5248, 0.5248, 0.5248], ["Se", "12b", 0.0045, 0.2123, 0.3977]], "relaxed_in": "r²SCAN+rVV10", "starting_structure": "a calculated one from the Materials Project"}, "values": {"band_gap_eV": 3.0, "gap_type": "direct", "valence_top_at": "near k = (0.33, 0, 0)", "conduction_bottom_at": "near k = (0.33, 0, 0)", "least_direct_gap_eV": 3.0, "band_gap_with_spin_orbit_eV": 2.93}, "ground_state": {"method": "r²SCAN+rVV10", "program": "dft", "energy_above_hull_meV_per_atom": 0, "band_gap_eV": 2.41, "magnetic_order": "none"}, "notes_on_the_results": {"notes": ["The conduction bands are as low at a point near k = (0.22, 0.22, 0.22), to within 0.01 eV.", "The gap with spin–orbit coupling is HSE06's, less the 0.07 eV that the coupling takes from the gap in r²SCAN on this structure."]}, "run_times": {"this_property": ["HSE06 single point with band energies (28 atoms, 3×3×3 k-mesh, bands at 4 k-points): 2.8 min on 32 vCPUs (Intel Xeon).", "r²SCAN single point, 2 runs (28 atoms): 21 s (3×3×3 k-mesh) and 47 s (54 k-points) on 4 vCPUs (AMD EPYC).", "r²SCAN single point with band energies, 2 runs (28 atoms, 3×3×3 k-mesh): 23 s (bands at 15 k-points) and 26 s (bands at 20 k-points) on 16 vCPUs (AMD EPYC).", "r²SCAN+SOC single point with band energies (28 atoms, 3×3×3 k-mesh, with a search for the band edges over many further k-points): 2.4 min on 16 vCPUs (AMD EPYC).", "Together these used 2.4 vCPU-hours.", "Of these, the runs added for a study of the band edges with spin–orbit coupling (methods run: r²SCAN, r²SCAN+SOC) used 57 vCPU-minutes.", "A calculation may also rest on runs that weren't added for it."]}}